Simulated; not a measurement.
{"formula": "Tl5PaS4", "space_group": "C2/m", "property": "plasma frequency and Fermi velocity", "method": {"name": "r²SCAN+rVV10", "program": "The DFT code and BoltzTraP2 26.3.1", "known_error": "In our tests on 28 metals, its plasma frequencies missed the measured ones by 13% in the median and were mostly too high, most of all in the magnets Fe and FeSn, at 1.7 and 2.6 times the measured."}, "notes": ["BoltzTraP2 interpolated the bands from 1540 irreducible k-points. The sums over the Fermi surface are at 300 K, without spin–orbit coupling, averaged over magnetic domains. The plasma frequency is Drude's, unscreened. All electrons are taken to have one mean free path λ, which isn't calculated. Correlations that make electrons heavier are left out.", "In reality an actinide's 5f bands are much changed by spin–orbit coupling and by correlation, which are left out, so these figures are only a rough guide wherever those bands reach the Fermi level.", "These are the figures of the magnetic order that is given, and can change much with that order.", "The remaining notes are on the crystal's structure and ground state.", "Few compounds of Pa have been made, so a missing competing phase is likelier than usual.", "A partly filled 5f shell has several states in r²SCAN, and a calculation can end in one that is up to 0.1 eV per atom above the lowest, with another gap and another ranking of the magnetic orders.", "r²SCAN puts the filled 5f levels of protactinium too high and the empty ones too low, which can close a gap.", "r²SCAN+rVV10 can give a metal moments that are too large, or that the real one lacks, and can choose the wrong order."], "caution": "The crystal's structure or ground state is in some doubt; see the notes after the results.", "values": {"plasma_frequency_eV": 1.58, "rms_fermi_velocity_1e5_m_per_s": 3.52, "resistivity_times_mean_free_path_1e-16_ohm_m2": 77.8, "lowest_plasma_frequency_eV": 0.84, "highest_plasma_frequency_eV": 2.22, "resistivity_times_mean_free_path_along_best_axis_1e-16_ohm_m2": 46.5, "resistivity_times_mean_free_path_along_worst_axis_1e-16_ohm_m2": 180}, "structure": {"cell": {"a": 17.859, "b": 4.12, "c": 8.405, "beta": 113.32}, "sites": [["Tl", "2a", 0, 0, 0], ["Tl", "4i", 0.2919, 0, 0.1855], ["Tl", "4i", 0.3541, 0, 0.7311], ["Pa", "2c", 0, 0, 0.5], ["S", "4i", 0.1592, 0, 0.5438], ["S", "4i", 0.4664, 0, 0.2615]], "relaxed_in": "r²SCAN+rVV10", "starting_structure": "a calculated one from the Alexandria database"}, "ground_state": {"method": "r²SCAN+rVV10", "program": "dft", "energy_above_hull_meV_per_atom": 73, "magnetic_order": "antiferromagnetic", "kind_of_order_is_decided_in_this_method": false}, "notes_on_the_results": {"notes": ["The plasma frequency is 2.22 eV along b, 1.37 at 17° from the normal to the ab plane and 0.84 at 17° from a, with a root mean square of 1.58. On their own k-mesh, these sums have 0.22 states per eV and atom at the Fermi level.", "The resistivity times λ is 46.5 × 10⁻¹⁶ Ω m² along b, 87.2 at 16° from the normal to the ab plane and 180 at 16° from a, with a harmonic mean of 77.8.", "The remaining notes are on the crystal's structure and ground state.", "The crystal's relaxation moved far from the starting structure.", "The ground state's moments on protactinium are the spins alone, without the orbital moments that spin–orbit coupling brings. The real moments on protactinium, and their order, may be quite different, or they may vanish.", "The magnetic order is undecided, since the lowest states are too close to rank with confidence.", "Spin–orbit coupling takes the ground state's density of states at the Fermi level from 0.23 to 0.31 per eV per atom."]}, "run_times": {"this_property": ["r²SCAN+rVV10 single point with band energies, 9 runs (20 atoms, 240 k-points, spin-polarised): from 2.3 min (bands at 76 k-points) to 5.3 min (bands at 530 k-points) on 16 vCPUs (Intel Xeon), summing to 34 min.", "BoltzTraP2, band interpolation and Boltzmann transport, 4 runs (20 atoms, 14 bands): from 4 s (76 irreducible k-points) to 14 s (1,540 irreducible k-points) on 4 vCPUs (AMD EPYC), summing to 27 s.", "Together these used 9.2 vCPU-hours."]}}